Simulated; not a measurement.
{"formula": "Al4SnS7", "space_group": "Pmn2_1", "property": "relaxed structure and formation energy", "method": {"name": "r²SCAN", "program": "dft", "known_error": "On compounds other than oxides and halides in our tests, it missed measured formation enthalpies by 0.06 eV per atom and volumes by 1.6% on average. Its competing phases and elements may have used any of our builds. Put on one zero, their energies agreed within 0.13 meV per atom in nine of ten, but about one magnetic run in fifty ended in another state."}, "notes": ["A learned potential took the relaxation's first steps, and DFT finished it. No distortion of lower symmetry was looked for, except any that an order of spins or orbitals brings, so the crystal may be unstable against one.", "The values with spin–orbit coupling rest on a further run, with no atom moved. All the others leave it out.", "The hull is built from a list of measured and predicted phases of these elements, in the same method. Most of those were relaxed by a learned potential and then loosely by DFT, which in a few left the potential's cell as it was.", "A label such as Al1 counts that element's sites, in the structure's order.", "The formation energy is relative to fcc Al, grey Sn and orthorhombic S₈.", "The gap in r²SCAN is typically 20 to 30% too narrow, by our tests."], "structure": {"cell": {"a": 14.981, "b": 6.389, "c": 5.983}, "sites": [["Al", "4b", 0.1231, 0.1596, 0], ["Al", "4b", 0.2465, 0.68, 0.0077], ["Sn", "2a", 0, 0.4821, 0.5304], ["S", "2a", 0, 0.3426, 0.1028], ["S", "4b", 0.1207, 0.1869, 0.6194], ["S", "4b", 0.1242, 0.8347, 0.1188], ["S", "4b", 0.2464, 0.338, 0.1242]], "relaxed_in": "r²SCAN", "before_relaxation": {"source": "a calculated one from the Alexandria database", "space_group": "Pmn2_1", "cell": {"a": 15.092, "b": 6.441, "c": 6.006}, "sites": [["Al", "4b", 0.1234, 0.1596, 0], ["Al", "4b", 0.2462, 0.6802, 0.0086], ["Sn", "2a", 0, 0.48, 0.5328], ["S", "2a", 0, 0.3431, 0.0991], ["S", "4b", 0.1213, 0.185, 0.6184], ["S", "4b", 0.1238, 0.8349, 0.118], ["S", "4b", 0.2465, 0.3383, 0.1239]]}}, "values": {"formation_energy_eV_per_atom": -1.127, "energy_above_hull_meV_per_atom": 8, "cohesive_energy_eV_per_atom": 4.32, "band_gap_eV": 3.32, "gap_is_direct": false, "least_direct_gap_eV": 3.39, "density_g_per_cm3": 2.62, "volume_Å3_per_atom": 23.86, "magnetic_order": "none", "formation_energy_with_spin_orbit_eV_per_atom": -1.125, "band_gap_with_spin_orbit_eV": 3.24, "least_direct_gap_with_spin_orbit_eV": 3.32, "dimensions_of_bonding": 3, "is_polar": true, "nearest_neighbours_Å": {"Al–S": 2.19, "Sn–S": 2.67}, "neighbours": {"Al1 and Al2": "4 S at 2.19 to 2.30 Å [AlS₄ tetrahedron, angles 103 to 118°]", "Sn": "3 S (2 at 2.67 and 1 at 2.71 Å) [SnS₃ trigonal pyramid]", "S1 and S2": "2 Al at 2.26 to 2.28 Å (108 to 109° apart) and 1 Sn at 2.67 to 2.71 Å", "S3": "2 Al at 2.19 Å (110° apart)", "S4": "3 Al (2 at 2.29 and 1 at 2.30 Å)"}, "shortest_distances_of_other_pairs_Å": {"Al–Al": 3.58, "Al–Sn": 3.94}, "lowest_mixture_of_other_formulas": [{"formula": "Al2S3", "space_group": "I4_1/amd", "share_of_atoms": 0.625, "formation_energy_eV_per_atom": -1.244, "structure_is_from": "the Materials Project"}, {"formula": "Al2Sn2S5", "space_group": "Pna2_1", "share_of_atoms": 0.375, "formation_energy_eV_per_atom": -0.928, "structure_is_by_analogy": true}], "energy_above_that_mixture_meV_per_atom": -2}, "notes_on_the_results": {"notes": ["Through its 4 S, Al1 shares corners with 5 Al (Al–S–Al 108 to 112°) and 2 Sn. Through its 4 S, Al2 shares corners with 6 Al (Al–S–Al 108 to 112°) and 1 Sn. Through its 3 S, Sn shares corners with 6 Al.", "The crystal lies 8 meV per atom above another structure of this formula, one built by analogy with a form of Ga₄SnS₇, in space group Pc. That structure has a formation energy of −1.135 eV per atom and 23.4 Å³ per atom, and is listed with 24 atoms in its primitive cell. On its own mesh of k-points, that structure's gap is 3.2 eV in r²SCAN.", "No moments survive from a start with parallel spins.", "The band gap is indirect, from a point near k = (0, 0, 0.41) to the zone-boundary point k = (0.5, 0.5, 0.5). The least direct gap lies at a point near k = (0, 0, 0.33). Here k is in the reciprocal axes of the conventional cell."]}, "run_times": {"relaxation_and_ground_state": ["The learned potential PET-MAD, first guess at the structure, which DFT may not use (24 atoms): 10 s on 4 vCPUs (AMD EPYC).", "r²SCAN single point, 2 runs (24 atoms): 13 s (12 k-points) and 29 s (18 k-points, spin-polarised) on 4 vCPUs (AMD EPYC).", "r²SCAN single point (24 atoms, 80 k-points): 10 s on 16 vCPUs (AMD EPYC).", "r²SCAN relaxation (24 atoms, 18 k-points, 4 steps): 11 s on 16 vCPUs (AMD EPYC).", "r²SCAN single point with band energies, 4 runs (24 atoms, 18 k-points): from 11 s (bands at 15 k-points) to 18 s (bands at 44 k-points) on 16 vCPUs (AMD EPYC), summing to 58 s.", "r²SCAN+SOC single point with band energies (24 atoms, 12 k-points, bands at 13 k-points): 22 s on 16 vCPUs (AMD EPYC).", "Together these used 30 vCPU-minutes."]}}